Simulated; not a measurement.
{"formula": "MgZn2S3", "space_group": "Imm2", "property": "lattice thermal conductivity", "of": {"temperature_K": 300}, "method": {"name": "the phonons' Boltzmann equation with three-phonon, four-phonon and isotope scattering, and wave-like tunnelling between branches, on forces from r²SCAN", "program": "The DFT code, phono3py 4.13 and FourPhonon 1.3, with our own scripts for the force constants", "known_error": "In our test of r²SCAN near 300 K on 44 crystals that are bonded in three dimensions, it lay typically 13% above single crystals' measured values and 50% above polycrystals', and one in ten was off by a factor of 2."}, "notes": ["Mg and Zn are ordered here on sites with like surroundings, over which a real sample may mix them at random. The conductivity is the ordered model's. Scattering by disorder is left out, so the disordered alloy's may be several times lower, above all where it mixes unlike masses.", "The conductivity is a mean over directions, for the perfect lattice as it is at 0 K, whether or not that survives to this temperature.", "The force constants were fitted to the forces in 244 randomly displaced supercells, with Born charges found by perturbation theory with r²SCAN.", "The strongest bonds set the cubic forces' share, which says little of a loosely held atom.", "The carriers' medians are weighted by the heat that each mode carries, and that of the free path needn't be the product of the other two. These medians follow whichever modes still carry the heat, so more scattering can raise them.", "Branches are counted from the lowest at each wavevector.", "The phonons' mesh has 2,210 wavevectors, and a listed mode's share of the heat is that of all its equivalent wavevectors together. The modes nearest Γ also stand for the longer waves that the mesh misses, so their shares, and those of the lowest frequencies, depend on the mesh.", "Tunnelling between branches is in the conductivity, and is left out of the shares of the heat and of the medians.", "The grains' walls are taken to scatter every phonon. The values by axis within one grain have the bulk crystal's tunnelling.", "An element's sites are numbered in the order in which the structure lists them.", "Wavevectors q are in the reciprocal axes of the conventional cell. After ≡ comes the shortest equivalent one.", "The remaining notes are on the crystal's structure and ground state.", "The gap in r²SCAN is typically 20 to 30% too narrow, by our tests."], "structure": {"cell": {"a": 3.869, "b": 11.63, "c": 5.489}, "sites": [["Mg", "2a", 0, 0, 0], ["Zn", "4d", 0, 0.3315, 0.001], ["S", "2b", 0, 0.5, 0.2335], ["S", "4d", 0, 0.1716, 0.2585]], "relaxed_in": "r²SCAN", "starting_structure": "a calculated one from the Alexandria database"}, "values": {"conductivity_W_per_m_K": 17, "conductivity_by_axis_W_per_m_K": {"a": 19, "b": 16, "c": 17}, "isotopically_pure_conductivity_W_per_m_K": 18, "conductivity_in_100_nm_grains_W_per_m_K": 6.6, "conductivity_by_axis_within_one_100_nm_grain_W_per_m_K": {"a": 8.2, "b": 5.7, "c": 5.9}, "frequency_below_which_heat_is_carried_in_100_nm_grains_cm-1": {"50%": 67, "90%": 142}, "percent_of_heat_by_the_lowest_three_branches_in_100_nm_grains": 70, "lattice_thermal_diffusivity_mm2_per_s": 9.5, "isochoric_heat_capacity_MJ_per_m3_K": 1.8, "heat_carriers": {"median_free_path_nm": 250, "median_speed_km_per_s": 2.9, "median_lifetime_ps": 73, "percent_of_heat_capacity_that_carries_half_the_heat": 0.71}, "frequency_below_which_heat_is_carried_cm-1": {"50%": 46, "90%": 107}, "percent_of_heat_by_frequency_cm-1": {"0 to 20": 10, "20 to 40": 31, "40 to 60": 28, "60 to 80": 15, "80 to 100": 5, "100 to 120": 3, "120 to 140": 3, "over 140": 5}, "percent_of_heat_by_branch": {"1": 36, "2": 31, "3": 20, "4": 2, "5": 2, "6": 2, "7 to 18": 6}, "modes_that_carry_the_most_heat": [{"branch": 3, "at": "q = (0, 0, 1/13)", "equivalent_wavevectors": 2, "frequency_cm-1": 25, "speed_km_per_s": 5.3, "lifetime_ps": 270, "percent_of_heat": 2.1}, {"branch": 3, "at": "q = (1/17, 0, 0)", "equivalent_wavevectors": 2, "frequency_cm-1": 30, "speed_km_per_s": 5.8, "lifetime_ps": 190, "percent_of_heat": 2.1}, {"branch": 1, "at": "q = (1/17, 1/5, 0)", "equivalent_wavevectors": 4, "frequency_cm-1": 24, "speed_km_per_s": 3.3, "lifetime_ps": 320, "percent_of_heat": 2.0}, {"branch": 3, "at": "q = (0, 1/5, 0)", "equivalent_wavevectors": 2, "frequency_cm-1": 33, "speed_km_per_s": 5.7, "lifetime_ps": 150, "percent_of_heat": 1.9}, {"branch": 3, "at": "q = (1/17, 1/5, 1/13)", "equivalent_wavevectors": 8, "frequency_cm-1": 50, "speed_km_per_s": 5.4, "lifetime_ps": 62, "percent_of_heat": 1.9}, {"branch": 1, "at": "q = (0, 0, 1/13)", "equivalent_wavevectors": 2, "frequency_cm-1": 15, "speed_km_per_s": 3.1, "lifetime_ps": 640, "percent_of_heat": 1.8}, {"branch": 3, "at": "q = (1/17, 0, 1/13)", "equivalent_wavevectors": 4, "frequency_cm-1": 42, "speed_km_per_s": 6.0, "lifetime_ps": 90, "percent_of_heat": 1.7}, {"branch": 2, "at": "q = (1/17, 1/5, 0)", "equivalent_wavevectors": 4, "frequency_cm-1": 27, "speed_km_per_s": 3.2, "lifetime_ps": 270, "percent_of_heat": 1.6}], "heat_capacity_weighted_anharmonic_linewidth_percent_of_frequency": 1.4, "cubic_forces_at_classical_thermal_displacements_percent_of_harmonic": 21, "four_phonon_percent_of_heat_carrying_phonons_scattering": 9, "tunnelling_percent_of_conductivity": 1}, "ground_state": {"method": "r²SCAN", "program": "dft", "energy_above_hull_meV_per_atom": 21, "magnetic_order": "none"}, "notes_on_the_results": {"notes": ["The conductivity would be 11% higher without four-phonon scattering, and 1% lower in the relaxation-time approximation.", "Our own correction for the longest sound waves, which phono3py's mesh samples poorly, gives 12% of the conductivity.", "By the fitted force constants, the lowest optical mode at Γ is 88 cm⁻¹, moving the atoms mostly along a, with 82% of its kinetic energy on Zn and 18% on S (18% on S2); and the lowest mode of the waves that double the cell, at the zone-boundary point q = (0, 0, 1) ≡ (0, 1, 0), is 53 cm⁻¹, moving the atoms mostly along a, with 71% of its kinetic energy on Zn and 29% on S (29% on S2).", "A separate calculation of its harmonic spectrum, by frozen waves, found no imaginary mode at its own wavevectors."]}, "run_times": {"this_property": ["Drawing of randomly displaced supercells: 2 s on 4 vCPUs (Intel Xeon).", "r²SCAN single point, 240 runs: from 7 s (18 atoms, 12 k-points) to 30 s (30 atoms, 15 k-points) on 4 vCPUs (AMD EPYC), summing to 63 min.", "r²SCAN single point, 8 runs: from 6 s (18 atoms, 48 k-points) to 16 s (30 atoms, 36 k-points) on 16 vCPUs (AMD EPYC), summing to 89 s.", "r²SCAN DFPT permittivity and Born charges with their ground state (6 atoms, 72 k-points, further k-points of its own for the field's response): 30 s on 4 vCPUs (AMD EPYC).", "phono3py and FourPhonon, phonon Boltzmann transport with three-phonon scattering and randomly sampled four-phonon processes, after a fit of force constants to given forces (6 atoms, 2,210 three-phonon q-points): 5.8 min on 16 vCPUs (AMD EPYC).", "Together these used 6.2 vCPU-hours."]}}